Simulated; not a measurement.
{"formula": "Cs2W3O9(TeO3)", "space_group": "P6_3", "property": "the elastic constants, and the bulk, shear and Young's moduli", "method": {"name": "small strains, starting from the crystal as relaxed in rev-vdW-DF2", "program": "VASP 6.6.1", "run_in": "rev-vdW-DF2", "as_run": ["VASP strained the relaxed crystal, in rev-vdW-DF2."], "by_quantity": ["bulk modulus: rev-vdW-DF2, Hill's mean"], "in_general": "The cell is strained slightly along each independent direction, its atoms are relaxed, and the elastic constants are read from the stresses, in the ground state's own method and magnetic order. The moduli are Hill's means for a dense polycrystal at 0 K. They say how a perfect crystal gives at first, and nothing of when it yields or breaks. Our DFT code, VASP or ABINIT gives the forces and stresses, and our own scripts fit the constants to them. Outside our DFT code they also relax the atoms, and they correct VASP's stress for its cutoff."}, "notes": ["VASP strained the relaxed crystal, in rev-vdW-DF2."], "caution": "Some of these results are doubtful; see the notes after them.", "values": {"bulk_modulus_in_GPa": 58, "shear_modulus_in_GPa": 32, "Young's_modulus_in_GPa": 80}, "structure": {"cell": {"a": 7.372, "c": 12.366}, "sites": [["Cs", "2b", "1/3", "2/3", 0], ["Cs", "2b", "1/3", "2/3", 0.3568], ["W", "6c", 0.1486, 0.338, 0.6637], ["Te", "2a", 0, 0, 0.4239], ["O", "6c", 0.0901, 0.5483, 0.6276], ["O", "6c", 0.1219, 0.2479, 0.1732], ["O", "6c", 0.1265, 0.8635, 0.4984], ["O", "6c", 0.1944, 0.3846, 0.8038]], "relaxed_in": "rev-vdW-DF2", "starting_structure": "a measured one from the Crystallography Open Database"}, "notes_on_the_results": {"notes": ["Elastic constants in GPa (atoms relaxed under strains of about 1%, x along a and y in the plane of a and b): C₁₁ = 159, C₁₂ = 60.2, C₁₃ = 30.6, C₃₃ = 52.2, C₄₄ = 21.7.", "A polycrystal, by Hill's mean: bulk modulus 57.8 GPa, shear modulus 31.7 GPa, Young's modulus 80.5 GPa, Poisson's ratio 0.27. The crystal is so anisotropic that the mean is only a rough guide, since Reuss's and Voigt's bounds put the bulk modulus between 47.5 and 68.0 GPa."]}, "run_times": {"this_calculation": ["The learned potential PET-OMat, finite-difference Hessian to precondition DFT's relaxation, 5 runs (36 atoms): 10 to 25 s each on 4 vCPUs (Intel Xeon), summing to 84 s.", "VASP, rev-vdW-DF2 relaxation in a fixed cell for the elastic constants, 5 runs (36 atoms, 48 k-points): from 7.5 min (3 steps) to 50 min (9 steps) on 32 vCPUs, summing to 1.9 h.", "Together these used 61 vCPU-hours."]}}